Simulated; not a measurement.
{"formula": "Sr2PtGa7", "space_group": "P-4m2", "property": "optical response and colour of a metal", "method": {"name": "r²SCAN", "program": "dft", "known_error": "In our tests on 21 metals, its reflectance near 633 nm missed the measured one by 4 percentage points in the median, but by 19 to 28 in copper, TiN and AuAl₂, and in an earlier test by 38 in VN."}, "notes": ["The spectrum is that of independent particles, without local fields or spin–orbit coupling. The free electrons' damping isn't calculated, but taken as 0.1 eV. The transitions between bands are smeared by 0.1 eV, and their lifetimes, which would smooth peaks and dips, are left out.", "A reflectance is a flat surface's at normal incidence, and the colour is that of its mirror reflection in daylight. They and ε are means over polarisations. The film is free-standing and has that mean ε, and the sunlight is AM1.5G. The sphere is far smaller than the wavelength, and a value for a range is a mean over photon energy.", "The lowest plasmon is taken as the first energy at which ε₁ rises through zero with an ε₂ under 2, or under 5 if that zero is sharp. The strongest peak of energy loss can lie far higher. Over 8 eV ε₁ often grazes zero, so the plasmon can be many eV wide, and another zero could have counted. Its energy hasn't been tested against measurement."], "values": {"unscreened_plasma_energy_of_free_electrons_eV": 5.05, "least_unscreened_plasma_energy_over_polarisations_eV": 3.36, "polarisation_of_plasmon_and_onset": "across c", "lowest_plasmon_eV": 13.03, "interband_onset_eV": null, "reflectance_percent": {"450 nm": 58, "550 nm": 62, "633 nm": 59, "650 nm": 58}, "permittivity_at_633_nm": {"ε1": -0.29, "ε2": 29}, "interband_ε2": {"0.5 eV": 72, "0.75 eV": 42, "1 eV": 23, "1.25 eV": 18, "1.5 eV": 14, "2 eV": 28, "3 eV": 14, "5 eV": 6.6}, "plasmonic_quality_−ε1/ε2_at_633_nm": 0.01, "colour_CIELAB": {"L*": 82, "a*": -3, "b*": 2, "C*": 3}, "sunlight_absorbed_by_an_opaque_piece_percent": 38, "daylight_through_a_10_nm_film_percent": 18, "width_of_hyperbolic_range_eV": 0.0, "absorption_of_a_small_sphere_in_water_um2_per_um3": {"400 to 700 nm": 14, "700 to 1350 nm": 6.3}, "mean_interband_ε2_from_800_to_2500_nm": 30}, "structure": {"cell": {"a": 4.352, "c": 10.796}, "sites": [["Sr", "2g", 0, 0.5, 0.2457], ["Pt", "1a", 0, 0, 0], ["Ga", "1b", 0.5, 0.5, 0], ["Ga", "1c", 0.5, 0.5, 0.5], ["Ga", "1d", 0, 0, 0.5], ["Ga", "2g", 0, 0.5, 0.6358], ["Ga", "2g", 0, 0.5, 0.8734]], "relaxed_in": "r²SCAN", "starting_structure": "a calculated one from the Alexandria database"}, "ground_state": {"method": "r²SCAN", "program": "dft", "energy_above_hull_meV_per_atom": 47, "magnetic_order": "none"}, "notes_on_the_results": {"notes": ["The free electrons' plasma energy is 5.05 eV (5.7 across c and 3.4 along c). The plasmon is given for light polarised across c, where the crystal conducts best. That polarisation's ε₁ first rises through zero at 1.47 eV, but with an ε₂ of 12 that is too damped to count as a plasmon. The lowest zero that is sharp, or has little loss, is the plasmon at 13.03 eV.", "Up to 8 eV, the mean ε₂ of the transitions between bands has a local peak of 28 at 2.0 eV. For light polarised across c, the ε₂ of the transitions between bands is already over 1 at 0.3 eV, the lowest energy that is looked at, so no onset is given. A clear window, in which it stays under 1 just above the plasmon, is looked for only where the plasmon lies under 5 eV.", "At 633 nm, by axis, ε is −2.3 + 33i across c and 3.7 + 20i along c. Depending on the polarisation, it reflects 63% across c and 51% along c, a contrast of 12 points.", "Between 0.5 and 5 eV, a small sphere of it in water absorbs with its most prominent peak at 1.44 eV, where its cross-section for each volume is 11 μm² per μm³ and ε is −2.4 + 12i for the polarisation that absorbs most. By 5 eV that cross-section has risen further, to 84. The sphere's plasmon needs ε₁ near −3.5 and a small ε₂.", "From 1.92 eV to 2.37 eV, ε₁ is negative for one polarisation and positive for another, and that is the widest of several such stretches. But to count as hyperbolic it has to be larger in size than ε₂ in both, and no such range is 0.05 eV wide. Within that stretch it comes nearest at 2.12 eV, where ε is −8.5 + 28i across c and 4.5 + 20i along c."]}, "run_times": {"this_property": ["r²SCAN single point with independent-particle optics (10 atoms, 294 k-points, 147-point k-mesh for the optics, 140 bands, k·p interpolation between the k-points): 1.8 min on 4 vCPUs (AMD EPYC)."]}}